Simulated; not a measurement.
{"formula": "K2Pb(SO4)2", "space_group": "R-3m", "property": "band gap", "method": {"name": "HSE06, without phonons or spin–orbit coupling, but for the values that name the coupling", "program": "dft", "known_error": "In our tests on 56 compounds of Tl, Pb or Bi, HSE06 without spin–orbit coupling missed the measured gap by 0.5 eV on average, and was usually too wide."}, "notes": ["HSE06's band edges were sought on its k-mesh, at points where the ground state's bands lie at or near their edges, and where its own levels pointed to a narrower gap. So a place that symmetry doesn't fix is usually taken from those bands, and is only rough.", "The change that spin–orbit coupling makes to the gap is from HSE06 made self-consistent with it.", "In our tests on 16 gaps under 4 eV, HSE06 with the coupling was 0.2 eV narrower than measured on average, and it can be 1 eV narrower in an ionic crystal.", "Coordinates of k are in the reciprocal axes of the conventional cell."], "caution": "The crystal's structure or ground state is in some doubt; see the notes after the results.", "structure": {"cell": {"a": 5.495, "c": 20.831}, "sites": [["K", "6c", 0, 0, 0.2019], ["Pb", "3a", 0, 0, 0], ["S", "6c", 0, 0, 0.4022], ["O", "6c", 0, 0, 0.3315], ["O", "18h", 0.1471, 0.8529, 0.5734]], "relaxed_in": "r²SCAN", "starting_structure": "a measured one from the Crystallography Open Database"}, "values": {"band_gap_eV": 6.06, "gap_type": "indirect", "valence_top_at": "near k = (0.29, 0.35, 1)", "conduction_bottom_at": "zone-boundary point k = (0.5, 0, 0.5)", "least_direct_gap_eV": 6.27, "least_direct_gap_at": "zone-boundary point k = (0.5, 0, 0.5)", "band_gap_with_spin_orbit_eV": 5.36, "least_direct_gap_with_spin_orbit_eV": 5.61}, "ground_state": {"method": "r²SCAN", "program": "dft", "energy_above_hull_meV_per_atom": 0, "band_gap_eV": 5.14, "band_gap_with_spin_orbit_eV": 4.42, "magnetic_order": "none"}, "notes_on_the_results": {"notes": ["The remaining notes are on the crystal's structure and ground state.", "Learned potentials relaxed some other structures of this formula and put them higher, and DFT didn't calculate them, so one may still be lower."]}, "run_times": {"this_property": ["HSE06 single point with band energies, 2 runs (13 atoms, bands at 3 k-points): 10 s (25 k-points) and 13 s (36 k-points) on 16 vCPUs (AMD EPYC).", "HSE06+SOC single point with band energies (13 atoms, 25 k-points, bands at 3 k-points): 78 s on 16 vCPUs (AMD EPYC).", "Together these used 27 vCPU-minutes."]}}